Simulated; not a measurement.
{"formula": "BaCd", "space_group": "Pm-3m", "property": "orbital make-up of the electronic states", "method": {"name": "r²SCAN, with Löwdin's projections of the states", "program": "our DFT code", "known_error": "In our tests on 61 crystals, our DFT code and VASP agreed within 0.05 eV on a centre and 1 point on a share nine times in ten, but another choice of orbitals often changes a share by 10 to 60% of itself, and typically moves a centre by 0.1 eV, or by 0.3 for an early metal's d and 0.7 for a metal's p."}, "notes": ["Our DFT code projects the states on free atoms' orbitals, made orthogonal by Löwdin's method, and our own script averages over energy, so counts and shares are approximate.", "A shell's centre is the mean energy of the middle 80% of its filled states, over all its element's atoms, and its marks are the means around their 10% and 90% points. Its count includes its share of the bonds, so a formally empty shell has one too.", "In our tests against measurement (in arXiv:1505.05245 and arXiv:2007.11150), r²SCAN put the d states of Zn and Cd 1.6 to 3.2 eV too high.", "Energies are from the Fermi level, and states are counted down to −17 eV. A shell may have gaps between its marks, so its centre is a mean and needn't be a level. Weight in a distant band can pull a mark far out, and the centre too.", "Densities of states are of both spins, and are converged to about 5%, except beside narrow peaks and in dips. Those at the Fermi level are averaged over about 0.1 eV, so beside a steep edge they take in its tail.", "The rest of the states lies in shells that aren't named, such as most elements' outer s, or in no orbital, as between the atoms. Most metals' empty p shells aren't projected on, so their neighbours' counts and shares take in part of that weight.", "The empty d shell of Ba is projected on for the shares, and not for the counts.", "The d shell of Ba is wide enough to take in part of the neighbours' states, so its weight at the Fermi level can be too high.", "These states are calculated without spin–orbit coupling, which would split Ba 5p."], "structure": {"cell": {"a": 4.238}, "sites": [["Ba", "1a", 0, 0, 0], ["Cd", "1b", 0.5, 0.5, 0.5]], "relaxed_in": "r²SCAN", "starting_structure": "a calculated one from the Materials Project"}, "values": {"filled_shells": {"Ba 5p": {"electrons_per_atom": 6.0, "centre_eV": -14.25, "lower_mark_eV": -14.4, "upper_mark_eV": -14.0}, "Cd 4d": {"electrons_per_atom": 10.0, "centre_eV": -8.93, "lower_mark_eV": -9.0, "upper_mark_eV": -8.9}}, "states_at_the_fermi_level_per_eV_per_atom": 0.71, "mean_states_per_eV_per_atom_in_ranges_from_the_fermi_level": {"−1.5 to 0 eV": 0.65, "−0.3 to 0 eV": 0.89, "0 to 0.3 eV": 0.67, "0 to 1.5 eV": 0.72}, "shares_at_the_fermi_level_percent": {"Ba 5d": 63, "the rest": 37}, "states_at_the_fermi_level_per_eV_per_atom_of_its_element": {"Ba 5d": 0.89, "Cd 4d": 0.006}}, "ground_state": {"method": "r²SCAN", "program": "our DFT code", "energy_above_hull_meV_per_atom": 0, "magnetic_order": "none"}, "notes_on_the_results": {"notes": ["Within 1.5 eV of the Fermi level the density of states, per eV and atom and averaged over about 0.1 eV, is highest (1.22) at −0.35 eV. It stays above half of that from −0.83 to +1.13 eV. Within 1.5 eV of the Fermi level it is lowest (0.11) at the lower end of that range."]}, "run_times": {"this_property": ["Our DFT code, r²SCAN single point with density of states, 2 runs (2 atoms, 9×9×9 k-mesh, 16×16×16 k-mesh for the density of states): 5 s each on 4 vCPUs (AMD EPYC).", "Of these, the runs added for the analysis of the shells (methods run: r²SCAN) used 20 vCPU-seconds.", "Of these, the runs added for the analysis of the Fermi level (methods run: r²SCAN) used 20 vCPU-seconds.", "A calculation may also rest on runs that weren't added for it."]}}